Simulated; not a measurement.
{"formula": "Sr6NiAu2", "space_group": "R-3", "property": "electric field gradients and quadrupole couplings", "method": {"name": "r²SCAN", "program": "our DFT code", "known_error": "These runs use our DFT code's usual PAW data, as the ground state did."}, "notes": ["The gradients are for atoms at rest. Vzz is the tensor's principal value of largest size. A coupling is the size of eQVzz/h, for the isotope's tabulated quadrupole moment Q (Stone, IAEA, INDC(NDS)-0833, 2021).", "Spin–orbit coupling is left out, which can move the gradients at and beside Au. In our tests it moved some heavy elements' by next to nothing, and Bi's in Bi₂Se₃ by over half.", "The gradients are those of the magnetic state, whose order, uneven filling of the orbitals or slight distortion can give a site a gradient or an asymmetry that the structure's symmetry forbids. Where it makes a site's atoms differ, the largest is given. An NQR line leaves out the hyperfine field of that order, which would split it."], "caution": "Some of these results are doubtful; see the notes after them.", "structure": {"cell": {"a": 7.636, "c": 21.524}, "sites": [["Sr", "18f", -0.0028, 0.3177, 0.0816], ["Ni", "3a", 0, 0, 0], ["Au", "6c", 0, 0, 0.1708]], "relaxed_in": "r²SCAN", "starting_structure": "a calculated one from the Alexandria database"}, "values": {"sites": {"Sr": {"Vzz_1e21_V_per_m2": -3.53, "asymmetry": 0.74, "isotope": "87Sr", "quadrupole_coupling_size_MHz": 26.0, "highest_NQR_line_MHz": 4.14}, "Ni": {"Vzz_1e21_V_per_m2": -0.7, "asymmetry": 0.0, "isotope": "61Ni", "quadrupole_coupling_size_MHz": 2.72, "highest_NQR_line_MHz": 1.36}, "Au": {"Vzz_1e21_V_per_m2": -2.39, "asymmetry": 0.0, "Vzz_axis": "along c", "isotope": "197Au", "quadrupole_coupling_size_MHz": 31.6, "highest_NQR_line_MHz": 15.8}}}, "ground_state": {"method": "r²SCAN", "program": "our DFT code", "energy_above_hull_meV_per_atom": 87, "magnetic_order": "ferromagnetic", "kind_of_order_is_decided_in_this_method": false}, "notes_on_the_results": {"notes": ["The gradient at Au is less sure than the known error says. Those of linear gold(I) were 11 to 38% too small, and those of square-planar gold(III) up to 1.9 mm/s off, most of all where the measured one is near zero.", "The gradient at Ni is less sure than the known error says. In our repeats of gradients over 0.3 × 10²¹ V/m² that passed our other checks, our DFT code's and VASP's sizes differed by over a quarter at 17 of 48 sites of Ni, against 4% of the sites of most other elements.", "At Sr and Ni, a coarser mesh of k-points may change the gradient by up to a quarter, or by 0.04 × 10²¹ V/m² where it is small.", "The remaining notes are on the crystal's structure and ground state.", "The magnetic order is undecided, since no order with opposed spins was tried. DFT often gives a metal weak moments that the real one lacks, so this one's may not be real."]}, "run_times": {"this_property": ["Our DFT code, r²SCAN single point with electric field gradients (9 atoms, 11×11×11 k-mesh, spin-polarised): 3.2 min on 16 vCPUs (Intel Xeon).", "Our DFT code, r²SCAN single point with electric field gradients on a coarser k-mesh as a check (9 atoms, 648 k-points, spin-polarised): 1.8 min on 16 vCPUs (Intel Xeon).", "Together these used 81 vCPU-minutes."]}}